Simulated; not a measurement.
{"formula": "ScMgIr4Ga2", "space_group": "P4/mmm", "property": "Mössbauer parameters", "of": {"nucleus": "193Ir"}, "method": {"name": "r²SCAN", "program": "dft", "known_error": "These runs use's own PAW data, which differ from the ground state's."}, "notes": ["Spin–orbit coupling is left out, which can move the gradients at and beside Ir. In our tests it moved some heavy elements' by next to nothing, and Bi's in Bi₂Se₃ by over half."], "structure": {"cell": {"a": 4.347, "c": 6.148}, "sites": [["Sc", "1a", 0, 0, 0], ["Mg", "1d", 0.5, 0.5, 0.5], ["Ir", "4i", 0, 0.5, 0.2555], ["Ga", "1b", 0, 0, 0.5], ["Ga", "1c", 0.5, 0.5, 0]], "relaxed_in": "r²SCAN", "starting_structure": "a calculated one from the Open Quantum Materials Database"}, "values": {"sites": {"Ir": {"isomer_shift_mm_per_s": -0.67, "quadrupole_splitting_mm_per_s": -0.21}}}, "ground_state": {"method": "r²SCAN", "program": "dft", "energy_above_hull_meV_per_atom": 0, "magnetic_order": "none"}, "notes_on_the_results": {"notes": ["The parameters are for atoms at rest. Velocities are for the γ ray of 73 keV. The splitting has the sign of eQVzz, for the ground level's tabulated quadrupole moment Q of +751 mb (Stone, IAEA, INDC(NDS)-0833, 2021).", "At Ir, a coarser mesh of k-points changes the quadrupole splitting by 0.07 mm/s.", "So its gradient, in 10²¹ V/m², isn't given as a value: Vzz = −1.38 at right angles to c and η = 0.04.", "By Löwdin's projections in the DFT code, Ir's d orbitals hold 8.22 electrons, and dxy + dx²−y² − (dxz + dyz)/2 − dz² is −0.06, with z along the axis of Vzz. These counts move charge from anions to cations, so they compare only between sites with like neighbours, and to about 0.03 electron. A positive imbalance makes Vzz more positive, but uneven p orbitals, which aren't counted, often outweigh it.", "The isomer shift is against Ir metal, from the density at the nucleus by a straight line that is fitted to the measured shifts of 7 sites. So few sites make the known error itself unsure, and five of them are complex ions, which we calculated in salts of our own choice."]}, "run_times": {"this_property": ["r²SCAN single point with electric field gradients (8 atoms, 3,388 k-points): 39 s on 4 vCPUs (Intel Xeon).", "r²SCAN single point with electric field gradients on a coarser k-mesh as a check (8 atoms, 1,694 k-points): 51 s on 4 vCPUs (Intel Xeon).", "r²SCAN single point (8 atoms, 720 k-points): 19 s on 4 vCPUs (AMD EPYC).", "Together these used 7.3 vCPU-minutes."]}}